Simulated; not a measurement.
{"formula": "Ti2ON2", "space_group": "P1", "property": "band gap", "method": {"name": "HSE06, without phonons or spin–orbit coupling, but for the values that name the coupling", "program": "dft", "known_error": "In our tests on 25 oxides of early transition metals to which it gave 2 to 4 eV, HSE06 missed the measured gap, mostly an edge of absorption, by 0.4 eV on average, and was usually too wide."}, "structure": {"cell": {"a": 8.162, "b": 8.162, "c": 8.163, "alpha": 109.38, "beta": 109.54, "gamma": 109.39}, "sites": [["Ti", "1a", 0, 0, 0], ["Ti", "1a", 0.0048, 0.5053, 0.5223], ["Ti", "1a", 0.0459, 0.2612, 0.8153], ["Ti", "1a", 0.2109, 0.4653, 0.2631], ["Ti", "1a", 0.2533, 0.7122, 0.9797], ["Ti", "1a", 0.2744, 0.2334, 0.486], ["Ti", "1a", 0.3035, 0.0586, 0.7726], ["Ti", "1a", 0.4696, 0.7589, 0.7306], ["Ti", "1a", 0.5138, 0.0252, 0.533], ["Ti", "1a", 0.5182, 0.5325, 0.0354], ["Ti", "1a", 0.5636, 0.2737, 0.3098], ["Ti", "1a", 0.7197, 0.976, 0.2729], ["Ti", "1a", 0.7496, 0.2971, 0.0549], ["Ti", "1a", 0.7665, 0.8131, 0.5611], ["Ti", "1a", 0.8014, 0.5552, 0.7632], ["Ti", "1a", 0.9817, 0.777, 0.2363], ["O", "1a", 0.0209, 0.5646, 0.2904], ["O", "1a", 0.2355, 0.7911, 0.7516], ["O", "1a", 0.2787, 0.2888, 0.745], ["O", "1a", 0.2841, 0.2499, 0.2481], ["O", "1a", 0.4651, 0.9779, 0.2459], ["O", "1a", 0.4681, 0.7416, 0.4686], ["O", "1a", 0.7379, 0.5038, 0.9726], ["O", "1a", 0.9722, 0.0262, 0.2552], ["N", "1a", 0.0054, 0.4684, 0.7447], ["N", "1a", 0.052, 0.0045, 0.7851], ["N", "1a", 0.0622, 0.7906, 0.0337], ["N", "1a", 0.2354, 0.9663, 0.4796], ["N", "1a", 0.2496, 0.4776, 0.5295], ["N", "1a", 0.289, 0.5265, 0.0744], ["N", "1a", 0.4988, 0.2784, 0.0591], ["N", "1a", 0.5166, 0.7489, 0.9794], ["N", "1a", 0.5486, 0.2908, 0.5711], ["N", "1a", 0.5613, 0.0549, 0.7946], ["N", "1a", 0.736, 0.7817, 0.7929], ["N", "1a", 0.7498, 0.7421, 0.2931], ["N", "1a", 0.7765, 0.553, 0.5081], ["N", "1a", 0.7836, 0.0637, 0.558], ["N", "1a", 0.789, 0.2416, 0.2859], ["N", "1a", 0.9657, 0.2423, 0.0126]], "relaxed_in": "r²SCAN", "starting_structure": "a calculated one from the Materials Project"}, "values": {"band_gap_eV": 2.03, "gap_type": "direct", "valence_top_at": "Γ", "conduction_bottom_at": "Γ", "least_direct_gap_eV": 2.03, "band_gap_with_spin_orbit_eV": 2.03}, "ground_state": {"method": "r²SCAN", "program": "dft", "energy_above_hull_meV_per_atom": 61, "band_gap_eV": 1.27, "magnetic_order": "none"}, "notes_on_the_results": {"notes": ["Spin–orbit coupling doesn't change the gap in r²SCAN on this structure, and so is taken not to change HSE06's."]}, "run_times": {"this_property": ["HSE06 single point with band energies (40 atoms, 48 k-points, bands at 4 k-points): 71 s on 32 vCPUs (AMD EPYC).", "r²SCAN+SOC single point with band energies (40 atoms, 3×3×3 k-mesh, with a search for the band edges over many further k-points): 3.4 min on 16 vCPUs (AMD EPYC).", "Together these used 93 vCPU-minutes.", "Of these, the runs added for a study of the band edges with spin–orbit coupling (methods run: r²SCAN+SOC) used 55 vCPU-minutes.", "A calculation may also rest on runs that weren't added for it."]}}